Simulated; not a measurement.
{"formula": "ZrTi2Ga4", "space_group": "I4/mmm", "property": "phonon spectrum", "method": {"name": "harmonic phonons by finite displacements in r²SCAN", "program": "The DFT code for the forces and phonopy 4.13 for the interpolation, with our own scripts for the force constants and sums", "known_error": "In our tests on crystals that r²SCAN makes metals without moments, the entropy at 298 K was typically 2% from the measured one and at worst 13% too low (13 crystals), the highest optical frequency at Γ, without any longitudinal shift, typically 4% and at worst 14% (14), and the zone's boundary wasn't tested."}, "notes": ["The force constants are from frozen waves at 4 distinct wavevectors, on a superlattice that is at least 10 Å across.", "The electrons are smeared by 0.15 eV, which weakens any anomaly that comes from the Fermi surface.", "The sums over the modes are given whether or not the crystal survives to each temperature, and leave out anharmonicity, thermal expansion and the electrons' part.", "The k-points can move a metal's low modes far: in our tests a denser mesh raised one by half in one metal, and made a large imaginary one real in another.", "An instability that the Fermi surface causes between the calculated wavevectors could be missed, as could a weak one to a uniform strain.", "The Debye temperature is that of a Debye spectrum with the same mean frequency, and can lie far from the usual one, which rests on the sound waves.", "The dispersion's lines are in the reciprocal axes of the conventional cell, and run from Γ up to the wave that doubles the primitive cell. A point with * is interpolated, which is least sure for the lowest branches, and can make a real mode imaginary.", "Wavevectors q are in the reciprocal axes of the conventional cell."], "values": {"has_imaginary_modes": false, "highest_frequency_cm-1": 329, "optical_frequencies_at_gamma_cm-1": [86, 86, 102, 104, 131, 143, 143, 171, 211, 211, 213, 217, 220, 260, 260, 287, 287, 329], "frequencies_at_zone_boundary_cm-1": {"q = (1/2, 1/2, 0)": [73, 82, 86, 104, 110, 110, 114, 135, 144, 193, 196, 200, 202, 214, 225, 234, 238, 238, 270, 292, 325], "q = (1/2, 0, 1/2)": [81, 84, 88, 92, 102, 115, 130, 137, 151, 164, 193, 196, 200, 206, 234, 253, 253, 255, 266, 285, 300], "q = (0, 0, 1)": [102, 102, 105, 105, 112, 128, 142, 144, 175, 189, 189, 214, 217, 239, 239, 244, 244, 244, 244, 245, 312]}, "dispersion_cm-1": {"(ζ, 0, 0)": {"ζ = 0": [0, 0, 0, 86, 86, 102, 104, 131, 143, 143, 171, 211, 211, 213, 217, 220, 260, 260, 287, 287, 329], "ζ = 1/4*": [39, 53, 72, 93, 97, 103, 106, 106, 148, 163, 179, 187, 208, 216, 222, 228, 258, 260, 282, 286, 328], "ζ = 1/2*": [73, 83, 102, 103, 104, 118, 118, 125, 155, 167, 174, 198, 209, 215, 226, 236, 253, 256, 269, 280, 324], "ζ = 3/4*": [90, 97, 104, 108, 115, 129, 135, 137, 169, 171, 192, 210, 214, 226, 231, 238, 247, 249, 252, 268, 316], "ζ = 1": [102, 102, 105, 105, 112, 128, 142, 144, 175, 189, 189, 214, 217, 239, 239, 244, 244, 244, 244, 245, 312]}, "(ζ, ζ, 0)": {"ζ = 0": [0, 0, 0, 86, 86, 102, 104, 131, 143, 143, 171, 211, 211, 213, 217, 220, 260, 260, 287, 287, 329], "ζ = 1/8*": [27, 27, 58, 87, 95, 102, 105, 116, 140, 162, 174, 195, 210, 216, 221, 223, 257, 261, 284, 287, 329], "ζ = 1/4*": [50, 53, 87, 100, 103, 106, 115, 118, 133, 169, 180, 192, 209, 216, 224, 226, 251, 265, 273, 288, 328], "ζ = 3/8*": [66, 75, 85, 104, 104, 108, 122, 135, 146, 165, 188, 206, 214, 215, 219, 225, 243, 257, 268, 291, 326], "ζ = 1/2": [73, 82, 86, 104, 110, 110, 114, 135, 144, 193, 196, 200, 202, 214, 225, 234, 238, 238, 270, 292, 325]}, "(0, 0, ζ)": {"ζ = 0": [0, 0, 0, 86, 86, 102, 104, 131, 143, 143, 171, 211, 211, 213, 217, 220, 260, 260, 287, 287, 329], "ζ = 1/4*": [51, 51, 74, 88, 88, 102, 105, 131, 146, 146, 173, 211, 211, 211, 215, 232, 257, 257, 284, 284, 321], "ζ = 1/2*": [77, 77, 99, 103, 103, 115, 124, 133, 158, 158, 176, 204, 213, 214, 214, 250, 250, 266, 276, 276, 299], "ζ = 3/4*": [90, 90, 107, 111, 111, 125, 139, 140, 176, 179, 179, 203, 216, 224, 224, 245, 245, 261, 261, 268, 299], "ζ = 1": [102, 102, 105, 105, 112, 128, 142, 144, 175, 189, 189, 214, 217, 239, 239, 244, 244, 244, 244, 245, 312]}}, "density_of_states": {"bin_width_cm-1": 20, "percent_of_modes": [0, 0, 1, 3, 13, 13, 7, 5, 7, 7, 9, 9, 11, 6, 5, 3, 1]}, "mean_frequency_cm-1": 180, "mean_frequency_by_element_cm-1": {"Zr": 142, "Ti": 236, "Ga": 162}, "debye_temperature_of_the_mean_frequency_K": 346, "widest_gap_cm-1": 0, "zero_point_energy_meV_per_atom": 33.5, "vibrational_free_energy_meV_per_atom": {"50 K": 33, "100 K": 30, "200 K": 13, "298 K": -15, "600 K": -143, "1000 K": -372}, "vibrational_entropy_J_per_K_mol_atoms": {"50 K": 2.6, "100 K": 9.8, "200 K": 22.6, "298 K": 31.6, "600 K": 48.4, "1000 K": 61.0}, "isochoric_heat_capacity_J_per_K_mol_atoms": {"50 K": 6.2, "100 K": 14.8, "200 K": 21.4, "298 K": 23.2, "600 K": 24.5, "1000 K": 24.8}, "isochoric_specific_heat_at_298_K_J_per_g_K": 0.349, "mean_on_site_force_constant_N_per_m": {"Zr": 122, "Ti": 167, "Ga": 125}, "rms_displacement_along_one_axis_at_298_K_Å": {"Zr": 0.078, "Ti": 0.07, "Ga": 0.083}, "rms_displacement_along_one_axis_at_0_K_Å": {"Zr": 0.039, "Ti": 0.041, "Ga": 0.042}, "rms_displacement_by_axis_at_298_K_Å": {"Zr": {"c": 0.091, "perpendicular to c": 0.071}, "Ti": {"c": 0.064, "perpendicular to c": 0.072}, "Ga": {"c": 0.103, "perpendicular to c": 0.071}}}, "structure": {"cell": {"a": 6.524, "c": 5.438}, "sites": [["Zr", "2a", 0, 0, 0], ["Ti", "4d", 0, 0.5, 0.25], ["Ga", "8h", 0.3051, 0.3051, 0]], "relaxed_in": "r²SCAN", "starting_structure": "a calculated one from the Materials Project"}, "ground_state": {"method": "r²SCAN", "program": "dft", "energy_above_hull_meV_per_atom": 0, "magnetic_order": "none"}, "notes_on_the_results": {"notes": ["The zone's boundary is listed only where a wave doubles the cell. The softest mode there has 62% of its kinetic energy on Ga, 24% on Zr and 14% on Ti, and moves the atoms mostly along c. Ga moves furthest.", "The spectrum has no gap wider than 6 cm⁻¹."]}, "run_times": {"this_property": ["r²SCAN single point (7 atoms, 768 k-points): 14 s on 4 vCPUs (AMD EPYC).", "r²SCAN single point, 19 runs: from 20 s (7 atoms, 768 k-points) to 46 s (14 atoms, 384 k-points) on 16 vCPUs (AMD EPYC), summing to 10 min.", "phonopy, phonon spectrum and thermal properties from given force constants (7 atoms): 2 s on 4 vCPUs (AMD EPYC).", "phonopy, phonon density of states from given force constants (7 atoms): 1 s on 4 vCPUs (AMD EPYC).", "phonopy, phonon dispersion from given force constants (7 atoms): 1 s on 4 vCPUs (AMD EPYC).", "Together these used 2.8 vCPU-hours."]}}